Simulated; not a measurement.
{"formula": "BP", "space_group": "F-43m", "property": "the optical frequencies, with the atoms that move in each", "method": {"name": "lattice dynamics at Γ, starting from the crystal as relaxed in LDA", "program": "our DFT code", "run_in": "LDA", "as_run": ["Our DFT code calculated the vibrations at Γ by perturbation theory in LDA, for the relaxed crystal."], "in_general": "The harmonic frequencies at the zone centre of the primitive cell are calculated in the ground state's own method and magnetic order, for a metal or an insulator. They leave out the longitudinal shift, anharmonicity and the rest of the zone, so they can't show that a crystal is stable. Against 15 or more crystals' measurements, r²SCAN's and HSE06's highest frequency was typically 2 or 3% off, more if soft. Our DFT code gives the force constants, or VASP the forces on displaced atoms, from which our own scripts take them. The scripts impose the crystal's symmetry and the acoustic sum rule, and find the modes."}, "notes": ["Our DFT code calculated the vibrations at Γ by perturbation theory in LDA, for the relaxed crystal."], "structure": {"cell": {"a": 4.491}, "sites": [["B", "4a", 0, 0, 0], ["P", "4c", 0.25, 0.25, 0.25]], "relaxed_in": "LDA", "starting_structure": "a measured one from the Crystallography Open Database"}, "values": {"lowest_optical_vibration_at_Γ_in_cm⁻¹": 822, "highest_vibration_at_Γ_without_the_longitudinal_shift_in_cm⁻¹": 822}, "notes_on_the_results": {"notes": ["Optical vibrations at Γ in cm⁻¹: 822 (×3). Its kinetic energy is 74% B and 26% P. In a polar crystal these are the transverse frequencies.", "Each element's frequency in cm⁻¹, if one of its atoms moved in every primitive cell, all in step, with the other atoms held, as a root mean square over sites and directions: B 707 and P 418. That leaves out the forces between an atom and its own copies, the nearest 3.2 Å away, so an atom that moved alone could be far faster. The root mean square of all the frequencies at Γ, with the three acoustic ones as zero, is 581 cm⁻¹."]}, "run_times": {"this_calculation": ["Our DFT code, LDA DFPT Γ-point phonons with their ground state (2 atoms, 7×7×7 k-mesh): 1 s on 4 vCPUs (Intel Xeon)."]}}